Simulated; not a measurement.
{"formula": "Ta3B4", "space_group": "Immm", "property": "Bader charges", "method": {"name": "r²SCAN, with Bader's analysis of the density", "program": "our DFT code", "known_error": "In our tests on over 100 crystals, our DFT code's and VASP's mean charges of an element differed by 0.01 e in the median, and by about 0.3 e at most, in perchlorates, where our DFT code's match a calculation with all the electrons."}, "notes": ["Sites are numbered by element in the order of the structure's list, and are given only where an element's atoms differ by 0.05 e or more.", "A Bader charge is not an oxidation state: in a salt it's usually smaller, and in an alloy it also counts how the atoms share the space.", "Our own script averages the atoms' charges, and gives any maximum of the density on a bond between two like atoms of a non-metal or metalloid to those atoms.", "Electrons between the atoms, as in an electride, count as an atom's unless the density has a maximum there.", "The values leave out spin–orbit coupling."], "values": {"mean_charges_e": {"Ta": 1.28, "B": -0.96}, "charges_of_unlike_sites_e": {"Ta1": 1.55, "Ta2": 1.15, "B1": -0.88, "B2": -1.05}, "mean_basin_volumes_Å3": {"Ta": 12.3, "B": 8.8}}, "structure": {"cell": {"a": 3.134, "b": 3.285, "c": 14.01}, "sites": [["Ta", "2a", 0, 0, 0], ["Ta", "4j", 0.5, 0, 0.1852], ["B", "4i", 0, 0, 0.4358], ["B", "4j", 0.5, 0, 0.3666]], "relaxed_in": "r²SCAN", "starting_structure": "a calculated one from the Materials Project"}, "ground_state": {"method": "r²SCAN", "program": "our DFT code", "energy_above_hull_meV_per_atom": 0, "magnetic_order": "none"}, "run_times": {"this_property": ["Our DFT code, r²SCAN single point with Bader charges (7 atoms, 1,296 k-points): 27 s on 4 vCPUs (AMD EPYC)."]}}